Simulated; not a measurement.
{"formula": "CaLa2B10O19", "space_group": "C2", "property": "Pockels effect", "method": {"name": "r²SCAN perturbation theory for χ⁽²⁾, the Raman tensors, the Born charges and the vibrations at Γ, in a clamped cell at 0 K and at low optical frequency", "program": "The DFT code, with our own scripts for combining those by Veithen, Gonze and Ghosez's formula", "known_error": "In our tests on ten bulk crystals with gaps over 1.5 eV in r²SCAN, a main entry was typically 16% from the measured one and 0.6 to 1.3 times it, but three or four times off against films of AlN and GaN, and other entries were rougher."}, "notes": ["r is in Voigt's notation, with x along a, y along b and z normal to both. Symmetry gives the entries that aren't listed, and all change sign in the inverted crystal.", "Each largest value is over all polarisations of the light and directions of the field. The field's sense, which isn't given, is the one that makes r positive, and its parts' signs follow that.", "A field E changes the refractive index n by −n³rE/2.", "The electrons' and the ions' parts are given for the six largest entries only.", "The remaining notes are on the crystal's structure and ground state.", "The gap in r²SCAN is typically 20 to 30% too narrow, by our tests."], "structure": {"cell": {"a": 11.046, "b": 6.572, "c": 9.118, "beta": 91.44}, "sites": [["Ca", "2a", 0, -0.0035, 0], ["La", "4c", 0.1625, 0.184, 0.6417], ["B", "4c", 0.0384, 0.5083, 0.3383], ["B", "4c", 0.0663, 0.877, 0.3735], ["B", "4c", 0.1151, 0.7452, 0.7706], ["B", "4c", 0.1726, 0.1973, 0.2916], ["B", "4c", 0.2325, 0.2059, 0.0285], ["O", "2b", 0, 0.9503, 0.5], ["O", "4c", 0.0164, 0.8937, 0.7539], ["O", "4c", 0.0708, 0.3088, 0.366], ["O", "4c", 0.0728, 0.5389, 0.7231], ["O", "4c", 0.1104, 0.6629, 0.3872], ["O", "4c", 0.1451, 0.1838, 0.1354], ["O", "4c", 0.1488, 0.7398, 0.9273], ["O", "4c", 0.1772, 0.997, 0.363], ["O", "4c", 0.1943, 0.1853, 0.8886], ["O", "4c", 0.2164, 0.8092, 0.6809]], "relaxed_in": "r²SCAN", "starting_structure": "a measured one from the Crystallography Open Database"}, "values": {"largest_r_pm_per_V": 1.6, "largest_n3r_pm_per_V": 8.06, "largest_n3r_over_the_permittivity_along_the_field_pm_per_V": 0.96, "of_the_largest_r": {"light_polarised": "at θ = 79° from z and φ = 168° from x", "field": "at θ = 89° from z and φ = 105° from x", "electrons_part_pm_per_V": 0.55, "ions_part_pm_per_V": 1.05, "clamped_permittivity_along_the_field": 8.37, "vibrations_that_give_most": [{"frequency_cm-1": 173, "part_pm_per_V": 0.44, "kinetic_energy": "67% on O, 15% on La and 14% on B"}, {"frequency_cm-1": 128, "part_pm_per_V": 0.3, "kinetic_energy": "53% on O, 30% on La and 14% on B"}]}, "of_the_largest_n3r_over_the_permittivity": {"light_polarised": "at θ = 80° from z and φ = 177° from x", "field": "along b", "refractive_index": 1.716, "r_pm_per_V": 1.59, "electrons_part_pm_per_V": 0.55, "ions_part_pm_per_V": 1.04, "clamped_permittivity_along_the_field": 8.36, "vibrations_that_give_most": [{"frequency_cm-1": 173, "part_pm_per_V": 0.46, "kinetic_energy": "67% on O, 15% on La and 14% on B"}, {"frequency_cm-1": 128, "part_pm_per_V": 0.31, "kinetic_energy": "53% on O, 30% on La and 14% on B"}]}, "r_pm_per_V": {"r12": -1.52, "r61": -0.99, "r43": 0.5, "r22": -0.43, "r52": 0.38, "r32": 0.21, "r63": 0.14, "r41": 0.12}, "electrons_parts_pm_per_V": {"r12": -0.56, "r61": -0.58, "r43": 0.17, "r22": 0.4, "r52": 0.03, "r32": 0.16}, "ions_parts_pm_per_V": {"r12": -0.95, "r61": -0.41, "r43": 0.33, "r22": -0.83, "r52": 0.35, "r32": 0.05}, "refractive_indices_for_light_polarised": {"at θ = 49° from z and φ = 180° from x": 1.701, "along b": 1.701, "at θ = 41° from z and φ = 0° from x": 1.759}}, "ground_state": {"method": "r²SCAN", "program": "dft", "energy_above_hull_meV_per_atom": 0, "magnetic_order": "none"}, "notes_on_the_results": {"notes": ["The electrons' response keeps r²SCAN's own gap, which is about 5.4 eV on its k-mesh, though a mesh can miss the band edges. The cell is clamped, as above its acoustic resonances, so the part that a piezoelectric strain adds is left out.", "The product n³r is largest for about the same light and field as r."]}, "run_times": {"this_property": ["r²SCAN DFPT Raman tensors and χ⁽²⁾ with their ground state (32 atoms, 18 k-points, further k-points of its own for the field's response): 69 s on 16 vCPUs (AMD EPYC).", "r²SCAN DFPT Γ-point phonons, permittivity and Born charges with their ground state (32 atoms, 36 k-points, further k-points of its own for the field's response): 85 s on 16 vCPUs (AMD EPYC).", "Together these used 41 vCPU-minutes."]}}